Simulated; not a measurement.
{"formula": "AgAlO2", "space_group": "P6_3/mmc", "property": "orbital make-up of the electronic states", "method": {"name": "r²SCAN, with Löwdin's projections of the states", "program": "our DFT code", "known_error": "In our tests on 61 crystals, our DFT code and VASP agreed within 0.05 eV on a centre and 1 point on a share nine times in ten, but another choice of orbitals often changes a share by 10 to 60% of itself, and typically moves a centre by 0.1 eV, or by 0.3 for an early metal's d and 0.7 for a metal's p."}, "notes": ["Our DFT code projects the states on free atoms' orbitals, made orthogonal by Löwdin's method, and our own script averages over energy, so counts and shares are approximate.", "A shell's centre is the mean energy of the middle 80% of its filled states, over all its element's atoms, and its marks are the means around their 10% and 90% points. Its count includes its share of the bonds, so a formally empty shell has one too.", "What a shell has below the lowest energy that is counted, as in the 2s bands of N, O and F, is left out, so its count can be short.", "Energies are from the valence-band top, and states are counted down to −12 eV. A shell may have gaps between its marks, so its centre is a mean and needn't be a level. Weight in a distant band can pull a mark far out, and the centre too.", "The shares of the highest filled and the lowest empty state are means over any states that are degenerate with them. Those within 0.3 eV can differ, since a flatter band nearby can outweigh that state.", "The remaining notes are on the crystal's structure and ground state.", "r²SCAN puts Cu's and Ag's filled d levels too high, so such a compound's gap is typically 0.8 to 1.5 eV too narrow, and can close."], "caution": "Some of these results are doubtful; see the notes after them.", "values": {"filled_shells": {"Ag 4d": {"electrons_per_atom": 9.7, "centre_eV": -3.35, "lower_mark_eV": -5.0, "upper_mark_eV": -1.5}, "Al 3p": {"electrons_per_atom": 0.7, "centre_eV": -4.69, "lower_mark_eV": -6.3, "upper_mark_eV": -2.4}, "O 2p": {"electrons_per_atom": 5.1, "centre_eV": -3.71, "lower_mark_eV": -6.4, "upper_mark_eV": -1.5}}, "shares_within_0.3_eV_of_the_valence_band_top_percent": {"Ag 4d": 52, "O 2p": 39, "the rest": 8}, "shares_within_0.3_eV_of_the_conduction_band_bottom_percent": {"Ag 4d": 23, "O 2p": 19, "Al 3p": 1, "the rest": 57}, "shares_of_the_highest_filled_state_percent": {"Ag 4d": 52, "O 2p": 41, "the rest": 7}, "shares_of_the_lowest_empty_state_percent": {"Ag 4d": 24, "O 2p": 15, "the rest": 61}}, "structure": {"cell": {"a": 2.88, "c": 12.26}, "sites": [["Ag", "2c", "1/3", "2/3", 0.25], ["Al", "2a", 0, 0, 0], ["O", "4f", "1/3", "2/3", 0.0779]], "relaxed_in": "r²SCAN", "starting_structure": "a measured one from the Crystallography Open Database"}, "ground_state": {"method": "r²SCAN", "program": "our DFT code", "energy_above_hull_meV_per_atom": 0, "magnetic_order": "none"}, "notes_on_the_results": {"notes": ["The rest of the states lies in shells that aren't named, such as most elements' outer s, or in no orbital, as between the atoms. At the conduction-band bottom it is so large that the named shells are a poor description. Most metals' empty p shells aren't projected on, so their neighbours' counts and shares take in part of that weight."]}, "run_times": {"this_property": ["Our DFT code, r²SCAN single point with density of states (8 atoms, 300 k-points, 2,420-point k-mesh for the density of states): 15 s on 4 vCPUs (Intel Xeon)."]}}